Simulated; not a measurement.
{"formula": "RuRhAl2", "space_group": "Fm-3m", "property": "Mössbauer parameters", "of": {"nucleus": "99Ru"}, "method": {"name": "r²SCAN", "program": "dft", "known_error": "In our tests its isomer shifts missed 11 measured ones by 0.06 mm/s on average, of a range of 1.9."}, "notes": ["The parameters are for atoms at rest. Velocities are for the γ ray of 89.4 keV.", "The isomer shift is against Ru metal, from the density at the nucleus by a straight line that is fitted to the measured shifts of 11 sites. Four of those are complex ions, which we calculated in salts of our own choice."], "values": {"sites": {"Ru": {"isomer_shift_mm_per_s": -0.45, "quadrupole_coupling_mm_per_s": 0}}}, "structure": {"cell": {"a": 5.951}, "sites": [["Ru", "4a", 0, 0, 0], ["Rh", "4b", 0.5, 0.5, 0.5], ["Al", "8c", 0.25, 0.25, 0.25]], "relaxed_in": "r²SCAN", "starting_structure": "a calculated one from the Open Quantum Materials Database"}, "ground_state": {"method": "r²SCAN", "program": "dft", "energy_above_hull_meV_per_atom": 0, "magnetic_order": "none"}, "notes_on_the_results": {"notes": ["By Löwdin's projections, Ru's d orbitals hold 7.69 electrons. These counts move charge from anions to cations, so they compare only between sites with like neighbours, and to about 0.03 electron."]}, "run_times": {"this_property": ["r²SCAN single point with electric field gradients, 2 runs (4 atoms): 7 s (20×20×20 k-mesh) and 18 s (27×27×27 k-mesh) on 4 vCPUs (AMD EPYC).", "r²SCAN single point (4 atoms, 16×16×16 k-mesh): 8 s on 4 vCPUs (AMD EPYC).", "Together these used 2.2 vCPU-minutes."]}}